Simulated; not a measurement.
{"formula": "NaTlNiCl6", "space_group": "P-31c", "property": "magnetic ordering temperature, exchange couplings and magnons", "method": {"name": "r²SCAN+U+rVV10 (U = 2.4 eV on Ni) fit to collinear orders' energies, with a classical Monte Carlo", "program": "The DFT code and UppASD 6.0.2", "known_error": "On oxides and fluorides with a U it was mostly too low, and came within a quarter of the measured ordering temperature for 7 of 9 in our first test but only 1 of 11 in a second, where it gave 0.1 to 2 times the measured one, and it was far too high for a ferromagnetic iodide."}, "notes": ["These values belong to the calculated collinear order, which may well not be the real one, and another order would have others.", "The couplings are from the energies of collinear orders, with the relaxed crystal held. 9 runs were made, in cells of up to 36 atoms. The k-meshes have 12 to 32 points.", "The Curie–Weiss temperature is much rougher than an ordering temperature, and can have the wrong sign where couplings compete.", "With the same couplings, quantum spins S would have mean-field and Curie–Weiss temperatures (S + 1)/S times as large as these classical ones.", "With a U the couplings and magnons may still be too strong. Classical spins order too low, which can hide that in the temperature.", "The values leave out spin–orbit coupling.", "The remaining notes are on the crystal's structure and ground state.", "In our tests on five chlorides and bromides, the gap in r²SCAN with a U was up to 1.5 eV too narrow.", "r²SCAN+U+rVV10 can choose the wrong magnetic order, or give one to a crystal that really has none."], "caution": "Some of these results are doubtful; see the notes after them.", "values": {"curie_temperature_K": null}, "structure": {"cell": {"a": 6.414, "c": 12.013}, "sites": [["Na", "2b", 0, 0, 0], ["Tl", "2c", "1/3", "2/3", 0.25], ["Ni", "2d", "2/3", "1/3", 0.25], ["Cl", "12i", 0.0226, 0.3677, 0.6324]], "relaxed_in": "r²SCAN+U+rVV10 (U = 2.4 eV on Ni)", "starting_structure": "a calculated one from the Alexandria database"}, "ground_state": {"method": "r²SCAN+U+rVV10", "program": "dft", "energy_above_hull_meV_per_atom": 2, "magnetic_order": "ferromagnetic", "kind_of_order_is_decided_in_this_method": false}, "notes_on_the_results": {"notes": ["The fit is too poor for any of the figures below to be given as a value. Such a misfit comes from couplings of more than two spins, from orbitals that are filled differently in different orders, or from longer couplings than could be fitted.", "They are fitted to E = −Σ J e·e over pairs of unit vectors, so a positive J favours parallel spins. There are 2 couplings, out to 7.1 Å, which take in those of longer bonds. Of the couplings, 1 is too small to tell from none, and taken as none. The fit misses the energies by 0.02 meV per spin, where those energies span 0.13 meV per spin. The spins are Ni 2.0 μB, by the orders' net moments.", "The chief couplings in meV, each with the first atom's number of such neighbours: Ni–Ni −0.02 (6 at 6.41 Å).", "All of one atom's couplings add up to: Ni −0.14 meV.", "Cooled in UppASD, the model ends in a spiral or canted state, 0.10 meV per spin below this order. In that state the Ni–Ni pairs at 6.41 Å that are parallel in this order have a mean cosine of −0.50.", "In a classical Monte Carlo (UppASD) the cooled state orders at 0.09 K, against 0.27 K in mean field. That state isn't the collinear order that was calculated. In one direction its order has next to no stiffness, since its layers or chains are hardly coupled or since couplings cancel, and a lone layer or chain of such spins never quite orders. So the Monte Carlo's figure is only an estimate: the temperature at which the order spreads across the finite sample that was simulated, or across one of its layers. Whether and where the real crystal orders would depend on its anisotropy and on quantum fluctuations, which are left out. The Curie–Weiss temperature is −0.53 K for these classical spins.", "The remaining notes are on the crystal's structure and ground state.", "The magnetic order is undecided, since the lowest states are too close to rank with confidence."]}, "run_times": {"this_property": ["r²SCAN+U+rVV10 single point, 2 runs (18 atoms, 32 k-points, spin-polarised): 28 to 34 s each on 4 vCPUs (Intel Xeon).", "r²SCAN+U+rVV10 single point, 7 runs (36 atoms, spin-polarised): from 14 s to 23 s (both of those: 12 k-points) on 16 vCPUs (Intel Xeon), summing to 2.1 min.", "UppASD, classical Heisenberg Monte Carlo temperature scan with the model's ground state (2 spins and 6 couplings per cell, supercells of some thousands of spins): 60 s on 16 vCPUs (AMD EPYC).", "Together these used 54 vCPU-minutes."]}}